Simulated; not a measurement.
{"compound": "Y(hmds)(C5Me5)2", "formula": "C26H48NSi2Y", "g_per_mol": 519.8, "ligands_with_charges_guessed_from_their_bond_lengths": {"hmds": "C[Si](C)(C)[N-][Si](C)(C)C, bound by 1 N in the start", "C5Me5": "Cc1c(C)c(C)[c-](C)c1C, bound by 5 C in the start"}, "crystal": "This packing is hypothetical. The start is the measured structure of La(hmds)(C5Me5)2 (at 155 K, William J. Evans et al., 2009, doi:10.1021/ja808763y; COD 4103945), with its La replaced by Y. A real crystal of the compound, if there is one, may pack or join in another way, which would probably make it less volatile. As it's used here, it's in P-3 and is made of molecules, with 6 C26H48NSi2Y in a primitive cell.", "method": "Plane-wave PAW DFT in VASP 6.6.1, at 520 eV, without spin–orbit coupling. rev-vdW-DF2 relaxed the crystal, with its cell and in its starting symmetry unless a mode at Γ proved clearly unstable, and the free molecule. r²SCAN-D4, r²SCAN+rVV10 and, in all but the dearest crystals, PBE0-D4 are single points on those structures. The compound is taken to stay this crystal and to evaporate whole: melting, other crystal forms, the loss of a ligand and decomposition weren't calculated, so a value doesn't show that it can be sublimed. Each molecule is in a cube that keeps it over 9 Å from its images, with a dipole correction. The crystal's k-mesh is 1×1×1 for its energies, in a primitive cell of 15.7×17.4×17.4 Å, and repeats over at least 10.5 Å for its relaxation. PBE0's exact exchange is cut off at 7 Å in both phases. No larger or smaller molecule was tried in the vapour. Its vibrations weren't calculated, so it has no vapour pressure, and the crystal's stability is untested.", "known_errors": ["In a check against measurements, rev-vdW-DF2 met our marks for enthalpies and temperatures, but missed our mark for changes between like compounds. They're mostly halides, carbonyls, cyclopentadienyls and β-diketonates, with no amide or alkoxide. Some vibrations, single points and gases' shapes were redone after its first scores.", "On 69 measured crystals the enthalpy's mean error was 13% in rev-vdW-DF2, 13% in r²SCAN-D4, 19% in r²SCAN+rVV10 and 11% in PBE0-D4, with biases of +8%, +3%, +17% and +3%. Part of that is the measurements', as two of one compound differ by 13% on average, in the 39 that have several. In rev-vdW-DF2 the change between 92 like pairs was off by 14 kJ/mol (81% of its mean size), with the right sign in 40 of the 53 changes of 10 kJ/mol or more.", "On 29, the kelvins at which a measured pressure is reached were off by 8%, 12%, 8% and 12%, in that order of methods, and the pressures by a mean 1.0, 1.6, 1.0 and 1.7 powers of ten. For the 16 metal-organics, hypothetical packings included, log10 of the calculated pressure over the measured one averaged +1.2, +1.9, +0.1 and +2.4, and 9 M(acac)3's entropies of sublimation were 12 to 20% too high, which r²SCAN+rVV10's high enthalpies offset.", "Hypothetical packings were off by 24% in 25 enthalpies and 15% in 6 temperatures, in rev-vdW-DF2. The worst temperature, ZrBr4's, was off by -44%.", "A second DFT program, our DFT code, repeated 44 early crystals' static energies on the same structures. It differed by a mean 1.5% in r²SCAN+rVV10, but was always lower in rev-vdW-DF2: by 4 to 7% for compounds with carbon, and by up to 18% for halides.", "In small crystals, 680 eV (six tested) or finer grids (five) moved the static energies by 0.6% at most. Another 3 Å on the least vacuum and the mesh's least repeat (eleven) moved them by up to 0.3%, or 2% in SbI3. A larger cell for the vibrations moved six crystals' entropies by up to 1.6%, and their lowest optical modes by up to 7%, but in 39 whose first cell had forces of over 0.04 eV/Å it moved the entropy by up to 6%, and in 17 of those a low mode by 10 to 58%. ", "For a random 30 early molecules of over 35 atoms, a longer search of the gas's shapes, from another seed, gained at most 0.6 kJ/mol (0.3% of the static energy). "], "spin": {"net_unpaired_electrons": "0", "about": "No other spin of the crystal's own molecule was calculated."}, "sublimation": [{"change": "Y(hmds)(C5Me5)2, crystal → Y(hmds)(C5Me5)2, gas", "static_energy_kJ_per_mol": {"rev-vdW-DF2": 147.1, "r²SCAN-D4": 127.0, "r²SCAN+rVV10": 151.3, "PBE0-D4": 119.5, "range": "31.8 kJ/mol, 23% of their mean size"}, "enthalpy_at_298_K_kJ_per_mol_guessed_as_2RT_less": {"rev-vdW-DF2": 142.2, "r²SCAN-D4": 122.0, "r²SCAN+rVV10": 146.3, "PBE0-D4": 114.5, "range": "31.8 kJ/mol, 24% of their mean size"}}], "parts_of_the_first_static_energy_kJ_per_mol": {"parting_the_rigid_molecules_in_rev-vdW-DF2": 156.0, "their_relaxing_in_the_gas_in_rev-vdW-DF2": -8.9, "the_D4_term_of_r²SCAN-D4": 94.6, "the_D4_term_of_PBE0-D4": 147.2}, "in_rev-vdW-DF2": {"mean_bonds_Å": {"relaxed_crystal": {"Y–N": 2.254, "Y–C": 2.703}, "gas": {"Y–N": 2.267, "Y–C": 2.687}}, "crystal": {"density_g_per_cm3": 1.259, "short_contacts_between_molecules_Å": {"C···H": 2.55, "H···H": 2.13, "C···C": 3.47}, "space_group": "P-3", "hall_symbol": "-P 3", "cell_Å_and_degrees": [17.393, 17.393, 15.699, 90.0, 90.0, 120.0], "fractional_sites": "Y 0.9584 0.6646 0.7580; Si 0.1529 0.7282 0.6338; Si 0.1548 0.7512 0.8283; N 0.1040 0.7200 0.7312; C 0.7671 0.4852 0.6304; C 0.7209 0.4884 0.8299; C 0.9456 0.4797 0.6236; C 0.8739 0.4994 0.9381; C 0.0166 0.4929 0.8114; C 0.7489 0.6647 0.7105; C 0.8311 0.7280 0.8997; C 0.8983 0.7651 0.5790; C 0.0275 0.8843 0.8764; C 0.0763 0.9038 0.6802; C 0.0650 0.7011 0.5500; C 0.2501 0.8426 0.6100; C 0.2000 0.6515 0.6226; C 0.2251 0.8750 0.8447; C 0.2283 0.7045 0.8582; C 0.8274 0.5015 0.7052; C 0.8076 0.5058 0.7928; C 0.9092 0.5005 0.7015; C 0.8776 0.5088 0.8428; C 0.9400 0.5047 0.7865; C 0.8445 0.7220 0.7341; C 0.8803 0.7531 0.8167; C 0.9138 0.7694 0.6734; C 0.9710 0.8221 0.8069; C 0.9914 0.8325 0.7184; C 0.0618 0.7038 0.9118; H 0.7923 0.5416 0.5854; H 0.7580 0.4274 0.5930; H 0.7009 0.4708 0.6513; H 0.6735 0.4841 0.7813; H 0.7281 0.5385 0.8774; H 0.6890 0.4239 0.8637; H 0.9289 0.4094 0.6242; H 0.9179 0.4898 0.5643; H 0.0184 0.5196 0.6189; H 0.8647 0.5504 0.9711; H 0.8174 0.4343 0.9574; H 0.9342 0.5028 0.9643; H 0.0446 0.5222 0.8740; H 0.0710 0.5230 0.7646; H 0.9958 0.4217 0.8160; H 0.7393 0.6185 0.6584; H 0.7211 0.7061 0.6882; H 0.7082 0.6254 0.7646; H 0.8326 0.7860 0.9305; H 0.8592 0.7012 0.9466; H 0.7607 0.6781 0.8903; H 0.8473 0.7833 0.5645; H 0.8743 0.6985 0.5516; H 0.9589 0.8115 0.5441; H 0.0751 0.9496 0.8491; H 0.0666 0.8620 0.9134; H 0.9858 0.8950 0.9225; H 0.0719 0.9055 0.6103; H 0.0926 0.9701 0.7041; H 0.1331 0.8947 0.6953; H 0.0020 0.6399 0.5647; H 0.0505 0.7557 0.5446; H 0.0857 0.6911 0.4865; H 0.2297 0.8927 0.6007; H 0.2991 0.8658 0.6623; H 0.2851 0.8413 0.5518; H 0.1517 0.5815 0.6359; H 0.2561 0.6719 0.6669; H 0.2262 0.6552 0.5576; H 0.2462 0.8914 0.9118; H 0.2859 0.9004 0.8060; H 0.1916 0.9118 0.8259; H 0.1933 0.6316 0.8546; H 0.2542 0.7241 0.9236; H 0.2861 0.7301 0.8152; H 0.0345 0.6321 0.9206; H 0.0059 0.7173 0.9063; H 0.0924 0.7351 0.9730"}, "gas": {"Y(hmds)(C5Me5)2": {"search": "The learned potential OrbMol-v2 relaxed 40 shaken starts, with any groups turned, and no other isomer tried. DFT relaxed the shape that it has in the crystal's start, and the potential's lowest. They ended within 0.3 kJ/mol. One ring was then turned halfway to its next atom and it was relaxed again, which gained under 0.3 kJ/mol, if anything.", "ligand_atoms_at_bonding_distance": "Y has 10 C and 1 N", "dipole_D": 2.15, "structure_Å": "Y -0.265 0.232 -0.277; Si 1.184 -2.434 1.521; Si 2.152 0.435 1.930; N 1.147 -0.746 1.203; C -3.750 -0.878 -1.193; C -3.293 2.334 -1.334; C -2.765 -1.821 1.627; C -1.873 3.234 1.255; C -1.550 0.640 3.174; C -1.716 0.582 -3.828; C 0.109 3.023 -2.749; C -0.279 -2.090 -3.185; C 2.826 1.772 -1.800; C 2.620 -1.382 -1.959; C 0.058 -3.296 0.255; C 2.894 -3.228 1.363; C 0.627 -2.892 3.272; C 3.994 0.284 1.522; C 2.121 0.512 3.818; C -2.948 -0.028 -0.248; C -2.724 1.377 -0.329; C -2.486 -0.472 1.032; C -2.101 1.795 0.887; C -1.974 0.654 1.738; C -0.492 0.482 -2.968; C 0.346 1.553 -2.548; C 0.197 -0.745 -2.713; C 1.576 0.988 -2.078; C 1.488 -0.428 -2.189; C 1.503 2.132 1.332; H -3.217 -1.788 -1.519; H -4.684 -1.218 -0.712; H -4.037 -0.323 -2.096; H -3.685 1.821 -2.221; H -2.563 3.085 -1.672; H -4.134 2.894 -0.885; H -3.694 -1.790 2.227; H -2.907 -2.594 0.857; H -1.964 -2.162 2.297; H -1.290 3.785 0.498; H -2.837 3.764 1.356; H -1.349 3.337 2.216; H -0.988 1.545 3.450; H -0.913 -0.227 3.404; H -2.429 0.590 3.842; H -2.484 -0.158 -3.565; H -1.444 0.392 -4.883; H -2.176 1.578 -3.790; H 0.804 3.436 -3.502; H 0.259 3.615 -1.828; H -0.910 3.225 -3.106; H -0.220 -2.159 -4.287; H -1.329 -2.290 -2.914; H 0.328 -2.910 -2.776; H 3.438 1.852 -2.717; H 3.459 1.306 -1.033; H 2.609 2.800 -1.473; H 2.271 -2.420 -1.865; H 3.334 -1.355 -2.804; H 3.182 -1.142 -1.045; H -0.779 -2.665 -0.097; H 0.633 -3.603 -0.632; H -0.403 -4.204 0.678; H 3.364 -3.029 0.389; H 3.578 -2.864 2.147; H 2.814 -4.322 1.483; H -0.354 -2.478 3.550; H 1.357 -2.523 4.012; H 0.572 -3.988 3.383; H 4.536 1.196 1.826; H 4.430 -0.557 2.085; H 4.205 0.105 0.458; H 1.107 0.606 4.231; H 2.714 1.374 4.171; H 2.578 -0.394 4.251; H 0.664 2.478 1.952; H 1.204 2.212 0.264; H 2.304 2.885 1.423"}}}, "run_times": ["r²SCAN single point on a molecule, to choose its spin, in VASP (78 atoms): 60 s on 32 vCPUs (AMD EPYC).", "rev-vdW-DF2 relaxation of a crystal and its cell in VASP (468 atoms): 9,332 s on 32 vCPUs (AMD EPYC).", "single points on a crystal, up to r²SCAN+rVV10, in VASP (468 atoms): 2,468 s on 32 vCPUs (AMD EPYC).", "single points on a crystal, up to PBE0, in VASP (468 atoms): 5,928 s on 32 vCPUs (Intel Xeon).", "rev-vdW-DF2 single point on a molecule in its crystal's shape, in VASP (78 atoms): 131 s on 32 vCPUs (AMD EPYC).", "a search of a molecule's shapes, with the learned potential OrbMol-v2 (78 atoms): 646 s on 8 vCPUs (AMD EPYC).", "rev-vdW-DF2 relaxation of a molecule in VASP, 3 runs (78 atoms): 693 to 2,985 s each on 32 vCPUs (AMD EPYC, Intel Xeon).", "single points on a molecule, up to r²SCAN+rVV10, in VASP (78 atoms): 363 s on 32 vCPUs (AMD EPYC).", "single points on a molecule, up to PBE0, in VASP (78 atoms): 391 s on 32 vCPUs (Intel Xeon)."]}